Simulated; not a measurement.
{"formula": "C18H15FN2O2", "space_group": "P-1", "property": "refractive index and optical absorption", "method": {"name": "r²SCAN+rVV10 by independent particles, moved to HSE06's gap, without excitons, local fields, phonons or spin–orbit coupling", "program": "dft", "known_error": "In our tests on three crystals of molecules or rare-gas atoms the refractive index was 6 to 9% too high, partly because their relaxed cells are denser than the measured ones."}, "notes": ["Local fields, which are strong in a molecule or a molecular ion, would lower the index most along its bonds, and can halve the birefringence, though they hardly changed a carbonate's.", "The onsets rest on HSE06's gap, which is too narrow in such crystals, and leave out excitons, which lower a real edge and so take back much of that error, or reverse it. In our two tests, that gap lay 0.3 and 0.4 eV above the measured edge of absorption.", "Coordinates of k are in the reciprocal axes of the conventional cell.", "The remaining notes are on the crystal's structure and ground state.", "In a crystal of molecules, the gap in r²SCAN+rVV10 was typically 35 to 45% narrower than by G₀W₀ in our tests."], "values": {"refractive_index_at_long_wavelengths": 1.78, "electronic_permittivity": 3.17, "refractive_index_at_589_nm": 1.83, "refractive_index_at_589_nm_by_polarisation": {"at 27° from a": 1.66, "at 9° from b": 1.79, "at 21° from c": 2.03}, "birefringence_at_long_wavelengths": 0.322, "birefringence_at_589_nm": 0.374, "abbe_number": 20, "onset_of_direct_absorption_at_1_per_μm_eV": 3.93, "onset_above_band_gap_eV": 0.1, "onset_of_direct_absorption_at_10_per_μm_eV": 4.27, "direct_absorption_at_589_nm_per_μm": 0, "efficiency_of_an_ideal_solar_cell_0.5_μm_thick_by_direct_absorption_percent": 0.1}, "structure": {"cell": {"a": 7.548, "b": 9.326, "c": 10.817, "alpha": 106.42, "beta": 91.85, "gamma": 101.17}, "sites": [["C", "2i", 0.0256, 0.2444, 0.2301], ["C", "2i", 0.0546, 0.7378, 0.6539], ["C", "2i", 0.0772, 0.8432, 0.8856], ["C", "2i", 0.0818, 0.8828, 0.3385], ["C", "2i", 0.1594, 0.644, 0.2541], ["C", "2i", 0.2078, 0.5404, 0.1377], ["C", "2i", 0.2216, 0.3191, 0.229], ["C", "2i", 0.2355, 0.8053, 0.6525], ["C", "2i", 0.2335, 0.5601, 0.0171], ["C", "2i", 0.2588, 0.9102, 0.8864], ["C", "2i", 0.2829, 0.4262, 0.9443], ["C", "2i", 0.295, 0.4744, 0.7304], ["C", "2i", 0.3339, 0.8878, 0.7691], ["C", "2i", 0.3229, 0.3839, 0.8094], ["C", "2i", 0.3277, 0.4315, 0.6009], ["C", "2i", 0.387, 0.2506, 0.7564], ["C", "2i", 0.3878, 0.2969, 0.5481], ["C", "2i", 0.4181, 0.2073, 0.6268], ["H", "2i", 0.0256, 0.1716, 0.6145], ["H", "2i", 0.0218, 0.3311, 0.437], ["H", "2i", 0.0157, 0.857, 0.9765], ["H", "2i", 0.0354, 0.9648, 0.2981], ["H", "2i", 0.2003, 0.9391, 0.4079], ["H", "2i", 0.22, 0.6595, 0.9888], ["H", "2i", 0.2735, 0.3994, 0.3232], ["H", "2i", 0.2975, 0.7895, 0.5621], ["H", "2i", 0.2446, 0.5777, 0.7697], ["H", "2i", 0.3058, 0.2342, 0.2027], ["H", "2i", 0.3395, 0.9786, 0.9756], ["H", "2i", 0.3041, 0.5031, 0.5411], ["H", "2i", 0.4126, 0.183, 0.8186], ["H", "2i", 0.4111, 0.2624, 0.4465], ["H", "2i", 0.4676, 0.1032, 0.5875], ["O", "2i", 0.1302, 0.7715, 0.2303], ["O", "2i", 0.1473, 0.6202, 0.3586], ["N", "2i", 0.2441, 0.4012, 0.1327], ["N", "2i", 0.2882, 0.3303, 0.0163], ["F", "2i", 0.5124, 0.9495, 0.7688]], "relaxed_in": "r²SCAN+rVV10", "starting_structure": "a measured one from the Crystallography Open Database"}, "ground_state": {"method": "r²SCAN+rVV10", "program": "dft", "energy_above_hull_meV_per_atom": 245, "magnetic_order": "none"}, "notes_on_the_results": {"notes": ["Every transition is moved up by 0.77 eV, which makes the least direct gap 3.93 eV, as in HSE06. The band gap in HSE06 is 3.84 eV, and without phonons nothing is absorbed between the two.", "The transition across r²SCAN+rVV10's least direct gap, at a point near k = (0.21, 0.29, −0.12), is weak: its Kane energy 2|p|²/m is 0.03 eV, as a mean over polarisations. The first transition at that point whose mean Kane energy is 1 eV or more lies 0.91 eV higher.", "Some polarisation reaches 1 per μm at 3.93 eV, and at 4.68 eV all of them do, a spread of 0.76 eV. The first polarisation lies at 36° from c and the last at 31° from a, 83° apart. In between, the strongest absorption falls back to 0.05 per μm, at 4.13 eV.", "Up to 11 eV, the mean ε₂, smoothed by 0.1 eV, has peaks of 4.0 at 5.1 eV and 5.0 at 6.1 eV.", "The remaining notes are on the crystal's structure and ground state.", "Its volume ends 8% smaller than in the measured structure from which it began. The calculation leaves out thermal and zero-point expansion."]}, "run_times": {"this_property": ["HSE06 single point with band energies (76 atoms, 8 k-points, bands at 5 k-points): 34 s on 32 vCPUs (Intel Xeon).", "r²SCAN+rVV10 single point with independent-particle optics (76 atoms, 36 k-points, 293 bands, k·p interpolation between the k-points): 90 s on 16 vCPUs (Intel Xeon).", "r²SCAN+rVV10 single point with independent-particle optics (76 atoms, 36 k-points, 1 k-point for the optics, 105 empty bands): 45 s on 16 vCPUs (Intel Xeon).", "Together these used 54 vCPU-minutes."]}}